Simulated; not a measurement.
{"formula": "LaInF6", "space_group": "Fm-3m", "property": "effective masses", "method": {"name": "r²SCAN without spin–orbit coupling or phonons, as the bare bands' conductivity masses, averaged over each edge's carriers at 300 K", "program": "The DFT code and BoltzTraP2 26.3.1", "known_error": "In our tests against HSE06 with spin–orbit coupling, r²SCAN's mean masses were 8% off for the electrons of 12 semiconductors and 13% off for the holes of nine, which were mostly too light."}, "notes": ["The distance to the next band is the least at one k-point, among the states within 0.1 eV of the edge.", "Spin–orbit coupling on its heavy atoms can change the masses markedly.", "The remaining notes are on the crystal's structure and ground state.", "The gap of a halide in r²SCAN is typically 25 to 35% too narrow, by our tests."], "structure": {"cell": {"a": 8.814}, "sites": [["La", "4a", 0, 0, 0], ["In", "4b", 0.5, 0.5, 0.5], ["F", "24e", 0.2644, 0, 0]], "relaxed_in": "r²SCAN", "starting_structure": "a calculated one from the Alexandria database"}, "values": {"electron_mass_mₑ": 0.83, "electron_density_of_states_mass_mₑ": 0.8, "effective_density_of_conduction_states_at_300_K_per_cm3": 1.8e+19, "conduction_bottom_at": "Γ", "distance_to_the_next_conduction_band_eV": 0.53, "hole_mass_mₑ": 2.0, "hole_density_of_states_mass_mₑ": 13, "effective_density_of_valence_states_at_300_K_per_cm3": 1.2e+21, "valence_top_at": "L", "distance_to_the_next_valence_band_eV": 0.0}, "ground_state": {"method": "r²SCAN", "program": "dft", "energy_above_hull_meV_per_atom": 93, "magnetic_order": "none"}, "notes_on_the_results": {"notes": ["Two bands meet at the valence top."]}, "run_times": {"this_property": ["r²SCAN single point with band energies, 3 runs (8 atoms, 4×4×4 k-mesh): from 5 s (bands at 20 k-points) to 14 s (bands at 124 k-points) on 4 vCPUs (AMD EPYC), summing to 25 s.", "r²SCAN single point with band energies, 3 runs (8 atoms, 4×4×4 k-mesh): from 7 s to 9 s (both of those: bands at 320 k-points) on 16 vCPUs (AMD EPYC), summing to 25 s.", "BoltzTraP2, band interpolation and Boltzmann transport (8 atoms, 9 bands, 359 irreducible k-points): 8 s on 4 vCPUs (AMD EPYC).", "Together these used 8.9 vCPU-minutes."]}}